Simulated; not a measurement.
{"formula": "C16H16I2O14Zn2", "space_group": "C2", "property": "electric field gradients and quadrupole couplings", "method": {"name": "r²SCAN+rVV10", "program": "dft", "known_error": "In our tests on 74 crystals, 83 quadrupole couplings of various elements lay typically 10% from the measured ones, and within 25% four times in five, though small ones can be far off."}, "notes": ["The gradients are for atoms at rest. Vzz is the tensor's principal value of largest size. A coupling is the size of eQVzz/h, for the isotope's tabulated quadrupole moment Q (Stone, IAEA, INDC(NDS)-0833, 2021). A site's number counts its element's sites in the structure's order.", "Spin–orbit coupling is left out, which can move the gradients at and beside I. In our tests it moved some heavy elements' by next to nothing, and Bi's in Bi₂Se₃ by over half.", "Our tests had no ²H. Where water or a CH₃, NH₃ or NH₄ group turns, a measured coupling is an average, and can be far smaller.", "The remaining notes are on the crystal's structure and ground state.", "The gap in r²SCAN+rVV10 is typically 20 to 30% too narrow, by our tests."], "caution": "Some of these results are doubtful; see the notes after them.", "structure": {"cell": {"a": 10.79, "b": 9.592, "c": 11.205, "beta": 98.89}, "sites": [["Zn", "2a", 0, 0.0063, 0], ["Zn", "2a", 0, 0.4265, 0], ["H", "4c", 0.0567, 0.8098, 0.3663], ["H", "4c", 0.1052, 0.1, 0.7731], ["H", "4c", 0.1141, 0.6718, 0.0384], ["H", "4c", 0.147, 0.3261, 0.8503], ["H", "4c", 0.1706, 0.5891, 0.1523], ["H", "4c", 0.1624, 0.1868, 0.6785], ["H", "4c", 0.1752, 0.0171, 0.3066], ["H", "4c", 0.2142, 0.455, 0.9213], ["C", "4c", 0.0268, 0.7453, 0.6463], ["C", "4c", 0.0452, 0.6505, 0.5568], ["C", "4c", 0.0835, 0.8517, 0.8486], ["C", "4c", 0.1126, 0.7583, 0.7518], ["C", "4c", 0.1522, 0.5667, 0.5763], ["C", "4c", 0.1756, 0.1978, 0.1273], ["C", "4c", 0.2214, 0.6775, 0.7673], ["C", "4c", 0.2407, 0.5805, 0.6797], ["O", "4c", 0.0127, 0.9575, 0.8209], ["O", "4c", 0.0956, 0.5969, 0.0924], ["O", "4c", 0.1076, 0.3019, 0.1313], ["O", "4c", 0.133, 0.4152, 0.8886], ["O", "4c", 0.1254, 0.8254, 0.9572], ["O", "4c", 0.1692, 0.1697, 0.764], ["O", "4c", 0.1621, 0.1032, 0.0469], ["I", "4c", 0.1813, 0.4178, 0.4461]], "relaxed_in": "r²SCAN+rVV10", "starting_structure": "a measured one from the Crystallography Open Database"}, "values": {"sites": {"Zn1": {"Vzz_1e21_V_per_m2": 4.28, "asymmetry": 0.35, "isotope": "67Zn", "quadrupole_coupling_size_MHz": 12.6, "highest_NQR_line_MHz": 3.7}, "Zn2": {"Vzz_1e21_V_per_m2": -3.11, "asymmetry": 0.28, "isotope": "67Zn", "quadrupole_coupling_size_MHz": 9.16, "highest_NQR_line_MHz": 2.71}, "H1": {"Vzz_1e21_V_per_m2": 2.85, "asymmetry": 0.06, "isotope": "2H", "quadrupole_coupling_size_MHz": 0.197, "highest_NQR_line_MHz": 0.151}, "H2": {"Vzz_1e21_V_per_m2": 3.56, "asymmetry": 0.12, "isotope": "2H", "quadrupole_coupling_size_MHz": 0.246, "highest_NQR_line_MHz": 0.192}, "H3": {"Vzz_1e21_V_per_m2": 3.44, "asymmetry": 0.14, "isotope": "2H", "quadrupole_coupling_size_MHz": 0.238, "highest_NQR_line_MHz": 0.186}, "H4": {"Vzz_1e21_V_per_m2": 3.49, "asymmetry": 0.13, "isotope": "2H", "quadrupole_coupling_size_MHz": 0.241, "highest_NQR_line_MHz": 0.189}, "H5": {"Vzz_1e21_V_per_m2": 3.93, "asymmetry": 0.1, "isotope": "2H", "quadrupole_coupling_size_MHz": 0.272, "highest_NQR_line_MHz": 0.211}, "H6": {"Vzz_1e21_V_per_m2": 4.38, "asymmetry": 0.11, "isotope": "2H", "quadrupole_coupling_size_MHz": 0.302, "highest_NQR_line_MHz": 0.235}, "H7": {"Vzz_1e21_V_per_m2": 2.77, "asymmetry": 0.08, "isotope": "2H", "quadrupole_coupling_size_MHz": 0.192, "highest_NQR_line_MHz": 0.148}, "H8": {"Vzz_1e21_V_per_m2": 3.72, "asymmetry": 0.12, "isotope": "2H", "quadrupole_coupling_size_MHz": 0.257, "highest_NQR_line_MHz": 0.2}, "C1": {"Vzz_1e21_V_per_m2": 3.02, "asymmetry": 0.06}, "C2": {"Vzz_1e21_V_per_m2": 2.0, "asymmetry": 0.39}, "C3": {"Vzz_1e21_V_per_m2": 3.82, "asymmetry": 0.4}, "C4": {"Vzz_1e21_V_per_m2": 1.98, "asymmetry": 0.5}, "C5": {"Vzz_1e21_V_per_m2": -3.03, "asymmetry": 0.28}, "C6": {"Vzz_1e21_V_per_m2": 3.8, "asymmetry": 0.32}, "C7": {"Vzz_1e21_V_per_m2": 2.76, "asymmetry": 0.23}, "C8": {"Vzz_1e21_V_per_m2": 2.48, "asymmetry": 0.28}, "O1": {"Vzz_1e21_V_per_m2": -10.0, "asymmetry": 0.95, "isotope": "17O", "quadrupole_coupling_size_MHz": 6.22, "highest_NQR_line_MHz": 1.66}, "O2": {"Vzz_1e21_V_per_m2": -14.0, "asymmetry": 0.71, "isotope": "17O", "quadrupole_coupling_size_MHz": 8.69, "highest_NQR_line_MHz": 2.41}, "O3": {"Vzz_1e21_V_per_m2": -12.7, "asymmetry": 0.5, "isotope": "17O", "quadrupole_coupling_size_MHz": 7.84, "highest_NQR_line_MHz": 2.25}, "O4": {"Vzz_1e21_V_per_m2": -14.3, "asymmetry": 0.68, "isotope": "17O", "quadrupole_coupling_size_MHz": 8.83, "highest_NQR_line_MHz": 2.46}, "O5": {"Vzz_1e21_V_per_m2": -11.4, "asymmetry": 0.63, "isotope": "17O", "quadrupole_coupling_size_MHz": 7.03, "highest_NQR_line_MHz": 1.98}, "O6": {"Vzz_1e21_V_per_m2": -14.5, "asymmetry": 0.84, "isotope": "17O", "quadrupole_coupling_size_MHz": 8.97, "highest_NQR_line_MHz": 2.43}, "O7": {"Vzz_1e21_V_per_m2": -11.7, "asymmetry": 0.83, "isotope": "17O", "quadrupole_coupling_size_MHz": 7.23, "highest_NQR_line_MHz": 1.97}, "I": {"Vzz_1e21_V_per_m2": 109, "asymmetry": 0.16, "Vzz_axis": "towards a neighbouring C", "isotope": "127I", "quadrupole_coupling_size_MHz": 1809, "highest_NQR_line_MHz": 540}}}, "ground_state": {"method": "r²SCAN+rVV10", "program": "dft", "energy_above_hull_meV_per_atom": 155, "magnetic_order": "none"}, "notes_on_the_results": {"notes": ["By Löwdin's projections, I's p orbital along the axis of Vzz holds 1.09 electrons, and the two across it 1.94 each on average. These counts move charge from anions to cations, so they compare only between sites with like neighbours, and to about 0.03 electron. In our tests such counts followed large changes of a gradient, but not always those of about 10%.", "Where the asymmetry is near 1, Vzz's sign and axis say little."]}, "run_times": {"this_property": ["r²SCAN+rVV10 single point with electric field gradients (50 atoms, 75 k-points): 40 s on 16 vCPUs (AMD EPYC).", "r²SCAN+rVV10 single point (50 atoms, 75 k-points): 61 s on 16 vCPUs (AMD EPYC).", "Together these used 27 vCPU-minutes."]}}